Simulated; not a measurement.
{"series": "Core levels after adsorption of NH on the metals, nitrides and oxides that meet in selective deposition", "what_changes": "the surface", "about": "These values are gathered from the members' own records, and the series may have further members that aren't given here. A pair of members is compared in the methods that have both. The methods disagree on it if two put it in opposite orders, each by more than any stated margin, and it's otherwise too close to tell if one is within that margin. Signs are counted likewise. A percentage is null where the mean size is within the margin. Agreement between methods doesn't show that they're right.", "quantities": [{"quantity": "N 1s binding energy from the Fermi level, in eV", "methods_and_checks": ["Plane-wave PAW DFT in VASP 6.6.1, as the difference of total energies with and without a core hole, corrected on a surface for the hole's periodic images. Each functional takes the same structure, which r²SCAN+rVV10 in our DFT code relaxed, mostly from a learned potential's proposal. Each element's binding energies are tied to one measured line, so the functionals' agreement on their size shows little, and it's their changes between members that test them. The runs have a frozen core, and on our test molecules r²SCAN's 2p shifts of Al, Si, P and S were on average 6 to 7% larger than all-electron PySCF's, by up to 0.6 eV, and some metals' were off by as large a share or more. A small shift whose initial- and final-state parts nearly cancel can be off by a larger one. A member with unlike atoms of an element gives the sort that its note names. Unless the quantity names an element, that atom can be of another element from one member to the next, as the one that binds comes first. Outside metals each face has its own zero, its vacuum level, so a change of binding energy between faces includes that of their potentials, and spectra wouldn't show it as it stands. Members can differ in their site and coverage, and their own records have the known errors."], "members": [{"member": "bare Cu(111)", "note": "1s of N in NH, bonded to H, and to 3 Cu of the surface", "r²SCAN": 396.33, "RPBE": 396.46, "PBEsol": 396.64}, {"member": "bare Ru(0001)", "note": "1s of N in NH, bonded to H, and to 3 Ru of the surface", "r²SCAN": 397.62, "RPBE": 397.72, "PBEsol": 397.88}, {"member": "Ru(0001), with a quarter layer of O in hcp hollows (2×2)", "note": "1s of N in NH, bonded to H, and to 3 Ru of the surface", "r²SCAN": 397.41, "RPBE": 397.53, "PBEsol": 397.71}, {"member": "bare Mo(110)", "note": "1s of N in NH, bonded to H, and to 3 Mo of the surface", "r²SCAN": 397.25, "RPBE": 397.33, "PBEsol": 397.48}, {"member": "bare TiN(100)", "note": "1s of N in NH, bonded to H, and to Ti of the surface; its sort is unchecked against measurements", "r²SCAN": 395.89, "RPBE": 395.94, "PBEsol": 396.04}], "agreement": {"margin": 0.1, "all methods": {"on_each_member's_sign": {"agree": 5, "disagree": 0}, "on_each_pair's_order": {"agree": 10, "disagree": 0}}, "RPBE against r²SCAN": {"on_each_member's_sign": {"agree": 5, "disagree": 0}, "on_each_pair's_order": {"agree": 10, "disagree": 0}, "mean_difference": 0.096, "mean_absolute_difference_as_percent_of_the_mean_size": 0.0, "mean_absolute_difference_in_changes_between_members_as_percent_of_their_mean_size": 4.4}, "PBEsol against r²SCAN": {"on_each_member's_sign": {"agree": 5, "disagree": 0}, "on_each_pair's_order": {"agree": 10, "disagree": 0}, "mean_difference": 0.25, "mean_absolute_difference_as_percent_of_the_mean_size": 0.1, "mean_absolute_difference_in_changes_between_members_as_percent_of_their_mean_size": 8.6}}}, {"quantity": "shift from the substrate's own line, of a surface atom that the species has changed, in eV", "methods_and_checks": ["Plane-wave PAW DFT in VASP 6.6.1, as the difference of total energies with and without a core hole, corrected on a surface for the hole's periodic images. Each functional takes the same structure, which r²SCAN+rVV10 in our DFT code relaxed, mostly from a learned potential's proposal. Each element's binding energies are tied to one measured line, so the functionals' agreement on their size shows little, and it's their changes between members that test them. The runs have a frozen core, and on our test molecules r²SCAN's 2p shifts of Al, Si, P and S were on average 6 to 7% larger than all-electron PySCF's, by up to 0.6 eV, and some metals' were off by as large a share or more. A small shift whose initial- and final-state parts nearly cancel can be off by a larger one. A member with unlike atoms of an element gives the sort that its note names. Unless the quantity names an element, that atom can be of another element from one member to the next, as the one that binds comes first. Outside metals each face has its own zero, its vacuum level, so a change of binding energy between faces includes that of their potentials, and spectra wouldn't show it as it stands. Members can differ in their site and coverage, and their own records have the known errors."], "members": [{"member": "bare Cu(111)", "note": "2p3/2 of surface Cu bonded to 9 Cu, and to N of the species", "r²SCAN": -0.25, "RPBE": -0.23, "PBEsol": -0.22}, {"member": "bare Ru(0001)", "note": "3d5/2 of surface Ru bonded to 9 Ru, and to N of the species", "r²SCAN": -0.09, "RPBE": -0.1, "PBEsol": -0.09}, {"member": "Ru(0001), with a quarter layer of O in hcp hollows (2×2)", "note": "3d5/2 of surface Ru bonded to 9 Ru, and to N of the species", "r²SCAN": -0.26, "RPBE": -0.25, "PBEsol": -0.24}, {"member": "bare Mo(110)", "note": "3d5/2 of surface Mo bonded to 10 Mo, and to N of the species", "r²SCAN": 0.02, "RPBE": -0.02, "PBEsol": -0.02}, {"member": "bare TiN(100)", "note": "2p3/2 of surface Ti bonded to 5 N, and to N of the species; its sort is unchecked against measurements", "r²SCAN": 0.37, "RPBE": 0.28, "PBEsol": 0.22}, {"member": "β-Si₃N₄(0001) with 6.0 NH₂ and 6.0 NH per nm²", "note": "1s of surface N bonded to 2 H and Si, and to N of the species; its sort is unchecked against measurements", "r²SCAN": 4.82, "HSE06": 4.84, "PBEsol": 4.67}, {"member": "hydroxylated α-Al₂O₃(0001), with 15.3 bridging OH per nm²", "note": "1s of surface O bonded to H and 2 Al, and to N of the species", "r²SCAN": 3.28, "HSE06": 3.27, "PBEsol": 3.27}, {"member": "hydroxylated monoclinic HfO₂(-111), with 2.3 terminal OH and 2.3 bridging OH per nm²", "note": "4f7/2 of surface Hf bonded to 6 O, and to N of the species; its sort is unchecked against measurements", "r²SCAN": -0.1, "HSE06": -0.09, "PBEsol": -0.09}], "agreement": {"margin": 0.1, "all methods": {"on_each_member's_sign": {"agree": 5, "disagree": 0, "too_close_to_tell": 3}, "on_each_pair's_order": {"agree": 24, "disagree": 0, "too_close_to_tell": 4}}, "PBEsol against r²SCAN": {"on_each_member's_sign": {"agree": 5, "disagree": 0, "too_close_to_tell": 3}, "on_each_pair's_order": {"agree": 24, "disagree": 0, "too_close_to_tell": 4}, "mean_difference": -0.0363, "mean_absolute_difference_as_percent_of_the_mean_size": 4.5, "mean_absolute_difference_in_changes_between_members_as_percent_of_their_mean_size": 4.1}, "RPBE against r²SCAN": {"on_each_member's_sign": {"agree": 3, "disagree": 0, "too_close_to_tell": 2}, "on_each_pair's_order": {"agree": 8, "disagree": 0, "too_close_to_tell": 2}, "mean_difference": -0.022, "mean_absolute_difference_as_percent_of_the_mean_size": 17.2, "mean_absolute_difference_in_changes_between_members_as_percent_of_their_mean_size": 17.6}, "HSE06 against r²SCAN": {"on_each_member's_sign": {"agree": 2, "disagree": 0, "too_close_to_tell": 1}, "on_each_pair's_order": {"agree": 3, "disagree": 0}, "mean_difference": 0.00667, "mean_absolute_difference_as_percent_of_the_mean_size": 0.5, "mean_absolute_difference_in_changes_between_members_as_percent_of_their_mean_size": 0.6}}}, {"quantity": "N 1s binding energy from the clean face's vacuum level, in eV", "methods_and_checks": ["Plane-wave PAW DFT in VASP 6.6.1, as the difference of total energies with and without a core hole, corrected on a surface for the hole's periodic images. Each functional takes the same structure, which r²SCAN+rVV10 in our DFT code relaxed, mostly from a learned potential's proposal. Each element's binding energies are tied to one measured line, so the functionals' agreement on their size shows little, and it's their changes between members that test them. The runs have a frozen core, and on our test molecules r²SCAN's 2p shifts of Al, Si, P and S were on average 6 to 7% larger than all-electron PySCF's, by up to 0.6 eV, and some metals' were off by as large a share or more. A small shift whose initial- and final-state parts nearly cancel can be off by a larger one. A member with unlike atoms of an element gives the sort that its note names. Unless the quantity names an element, that atom can be of another element from one member to the next, as the one that binds comes first. Outside metals each face has its own zero, its vacuum level, so a change of binding energy between faces includes that of their potentials, and spectra wouldn't show it as it stands. Members can differ in their site and coverage, and their own records have the known errors."], "members": [{"member": "β-Si₃N₄(0001) with 6.0 NH₂ and 6.0 NH per nm²", "note": "1s of N in NH, bonded to H, and to N of the surface; its sort is unchecked against measurements", "r²SCAN": 401.57, "HSE06": 401.59, "PBEsol": 401.67}, {"member": "hydroxylated α-Al₂O₃(0001), with 15.3 bridging OH per nm²", "note": "1s of N in NH, bonded to H, and to O of the surface; its own record has a doubt. Its energy was slow to settle, probably as electrons drifted into a level that the hole pulls down, so every functional's value may include some or all of that transfer.", "r²SCAN": 402.2, "HSE06": 402.29, "PBEsol": 402.25}, {"member": "hydroxylated monoclinic HfO₂(-111), with 2.3 terminal OH and 2.3 bridging OH per nm²", "note": "1s of N in NH, bonded to H, and to O and 2 Hf of the surface; its sort is unchecked against measurements", "r²SCAN": 404.44, "HSE06": 404.55, "PBEsol": 404.53}], "agreement": {"margin": 0.1, "all methods": {"on_each_member's_sign": {"agree": 3, "disagree": 0}, "on_each_pair's_order": {"agree": 3, "disagree": 0}}, "HSE06 against r²SCAN": {"on_each_member's_sign": {"agree": 3, "disagree": 0}, "on_each_pair's_order": {"agree": 3, "disagree": 0}, "mean_difference": 0.0733, "mean_absolute_difference_as_percent_of_the_mean_size": 0.0, "mean_absolute_difference_in_changes_between_members_as_percent_of_their_mean_size": 3.1}, "PBEsol against r²SCAN": {"on_each_member's_sign": {"agree": 3, "disagree": 0}, "on_each_pair's_order": {"agree": 3, "disagree": 0}, "mean_difference": 0.08, "mean_absolute_difference_as_percent_of_the_mean_size": 0.0, "mean_absolute_difference_in_changes_between_members_as_percent_of_their_mean_size": 1.7}}}]}